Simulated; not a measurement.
{"formula": "CsTbS2", "space_group": "R-3m", "property": "band gap", "method": {"name": "HSE06, without phonons or spin–orbit coupling", "program": "our DFT code", "known_error": "In our tests on six semiconductors with 4f electrons in the core, HSE06's gap was narrower than the measured one, mostly an edge of absorption, by 0.35 eV on average and by up to 0.6."}, "notes": ["Real 4f levels can lie within the gap, and absorb light below it.", "Coordinates of k are in the reciprocal axes of the conventional cell.", "The remaining notes are on the crystal's structure and ground state.", "Tb is calculated as trivalent, with its 4f electrons held in the core, so their moment and levels are left out. Its PAW file is pslibrary's, regenerated with an added f projector that was set by agreement with VASP."], "values": {"band_gap_eV": 2.99, "gap_type": "indirect", "valence_top_at": "Γ", "conduction_bottom_at": "zone-boundary point k = (0, 0.5, 1)", "least_direct_gap_eV": 3.59, "least_direct_gap_at": "zone-boundary point k = (0, 0.5, 1)"}, "structure": {"cell": {"a": 4.073, "c": 24.077}, "sites": [["Cs", "3a", 0, 0, 0], ["Tb", "3b", 0, 0, 0.5], ["S", "6c", 0, 0, 0.2279]], "relaxed_in": "r²SCAN+rVV10", "starting_structure": "a calculated one from the Materials Project"}, "ground_state": {"method": "r²SCAN+rVV10", "program": "our DFT code", "energy_above_hull_meV_per_atom": 0, "band_gap_eV": 2.4, "magnetic_order_without_4f_moments": "none"}, "run_times": {"this_property": ["Our DFT code, HSE06 single point with band energies (4 atoms, 100 k-points, bands at 1 k-point): 21 s on 16 vCPUs (AMD EPYC)."]}}